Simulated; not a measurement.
{"formula": "Gd6PuO12", "space_group": "R-3", "property": "magnetic ordering temperature, exchange couplings and magnons", "method": {"name": "r²SCAN+U (U = 1 eV on Pu) fit to collinear orders' energies, with a classical Monte Carlo", "program": "The DFT code and UppASD 6.0.2", "known_error": "Our tests had too few crystals with such spins to give its error."}, "notes": ["These values belong to the calculated collinear order, which may well not be the real one, and another order would have others.", "The couplings are from the energies of collinear orders, with the relaxed crystal held. 25 runs were made, in cells of up to 38 atoms. The k-meshes have 18 to 54 points. The order's distortion, which is averaged out of the structure, is left out of these runs too. It lowers the calculated order, so the model can understate that order's stability and its ordering temperature.", "The Curie–Weiss temperature is much rougher than an ordering temperature, and can have the wrong sign where couplings compete.", "The model leaves out the spins' dipolar energy, which matters where they order at a few kelvin.", "With a U the couplings and magnons may still be too strong. Classical spins order too low, which can hide that in the temperature.", "The remaining notes are on the crystal's structure and ground state.", "r²SCAN+U can choose the wrong magnetic order, or give one to a crystal that really has none."], "caution": "Some of these results are doubtful; see the notes after them.", "values": {"neel_temperature_K": null}, "structure": {"cell": {"a": 10.038, "c": 9.528}, "sites": [["Gd", "18f", 0.041, 0.2533, 0.6429], ["Pu", "3a", 0, 0, 0], ["O", "18f", 0.0327, 0.2226, 0.4], ["O", "18f", 0.0401, 0.1948, 0.8891]], "relaxed_in": "r²SCAN+U (U = 1 eV on Pu)", "starting_structure": "a guess, made by putting other elements into another crystal's structure, and relaxing or resizing it with learned potentials"}, "ground_state": {"method": "r²SCAN+U", "program": "dft", "energy_above_hull_meV_per_atom": 0, "magnetic_order": "antiferromagnetic"}, "notes_on_the_results": {"notes": ["Because of the f moments of Pu, none of the figures below is given as a value.", "They are fitted to E = −Σ J e·e over pairs of unit vectors, so a positive J favours parallel spins. There are 16 couplings, out to 6.6 Å, which take in those of longer bonds. Of the couplings, 8 are too small to tell from none, and taken as none. The fit has no separate term for one bond within that reach, at 6.57 Å, so its coupling is either missing or taken in by others. The fit misses the energies by 0.14 meV per spin, where those energies span 8.1 meV per spin. With only 7 of the couplings it misses by 0.20, so the others may be standing in for something else, and the results are rough. The spins are Gd 7.0 and Pu 2.0 μB, by the orders' net moments. Spin–orbit coupling is left out, and the functional describes the f moments of Pu badly, so what follows may be far from the truth.", "The chief couplings in meV, each with the first atom's number of such neighbours and how their spins lie: Gd–Gd −0.99 (2 at 3.61 Å, opposed), −1.18 (1 at 3.66 Å, 67% opposed), −0.71 (2 at 3.68 Å, 33% opposed), −0.73 (2 at 3.72 Å, 67% opposed), −0.25 (2 at 4.09 Å, parallel); Gd–Pu +0.82 (1 at 3.70 Å, 33% opposed), +1.98 (1 at 4.14 Å, parallel), +0.23 (1 at 5.15 Å, 67% opposed).", "All of one atom's couplings add up to: Gd +4.05, Pu +13.1 meV. In such a sum each counts as positive where it favours this order. In the model, parallel spins lie 2.9 meV per spin above this order, with the structure held.", "Cooled in UppASD, the model ends in a spiral or canted state, 0.29 meV per spin below this order. That gain is 9.8% of the cooled state's energy. In that state the Gd–Pu pairs at 3.70 Å that are opposed in this order have a mean cosine of +0.40, and the Gd–Gd pairs at 3.72 Å that are parallel in this order have a mean cosine of −0.76.", "In a classical Monte Carlo (UppASD) the cooled state orders at 13 K, against 26 K in mean field. That state isn't the collinear order that was calculated. The Curie–Weiss temperature is −18 K for these classical spins.", "With the same couplings, quantum spins that all had one S would have mean-field and Curie–Weiss temperatures (S + 1)/S times as large as these classical ones. But the model's moments differ in size, and if the real spins do too, no such factor holds.", "The remaining notes are on the crystal's structure and ground state.", "The ground state's moments on plutonium are the spins alone, without the orbital moments that spin–orbit coupling brings. The real moments on plutonium, and their order, may be quite different, or they may vanish.", "An order of the f orbitals strains the crystal by up to 0.2% and shifts atoms by up to 0.02 Å, which is averaged out in the structure that is given."]}, "run_times": {"this_property": ["r²SCAN+U single point, 22 runs (spin-polarised): from 36 s (38 atoms, 18 k-points) to 4.2 min (38 atoms, 24 k-points) on 16 vCPUs, summing to 45 min.", "r²SCAN+U single point, 3 runs (19 atoms, 54 k-points, spin-polarised): 4.0 to 6.2 min each on 4 vCPUs (Intel Xeon), summing to 14 min.", "UppASD, classical Heisenberg Monte Carlo temperature scan with the model's ground state (14 spins and 90 couplings per cell, supercells of some thousands of spins): 61 s on 16 vCPUs (Intel Xeon).", "Together these used 13 vCPU-hours."]}}